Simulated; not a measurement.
{"formula": "La2MnVO6", "space_group": "P2_1/c", "property": "surface energy and band edges", "of": {"face": "(0 1 0)", "termination": "O, with O at 0.16 Å and La at 1.03 Å beneath it as cut"}, "method": {"name": "r²SCAN+U (U = 1.7 eV on Mn and 1 eV on V) on a slab", "program": "dft"}, "notes": ["The cut breaks 13.5 La–O (2.51 to 2.69 Å), 4.5 Mn–O (2.12 Å) and 4.5 V–O (1.92 Å) bonds per nm², for the two new faces together.", "In the slab, the orbitals that have a U started from the crystal's own filling. The free atoms were slightly shaken. The outer ions' other fillings weren't searched, and one may lie lower.", "The slab is bare and stoichiometric. A learned potential (PET-OMat) chose its cut and starting positions, from which r²SCAN+U relaxed it.", "The remaining notes are on the crystal's structure and ground state.", "In our tests on oxides, the gap in r²SCAN with a U missed measured ones by 0.5 eV on average, and was about as often too wide as too narrow.", "r²SCAN+U can choose the wrong magnetic order, or give one to a crystal that really has none."], "caution": "Some of these results are doubtful; see the notes after them.", "values": {"surface_energy_J_per_m2": null, "ionisation_energy_eV": null, "electron_affinity_eV": null}, "structure": {"cell": {"a": 5.587, "b": 5.614, "c": 9.729, "beta": 125.02}, "sites": [["La", "4e", 0.256, 0.0417, 0.7486], ["Mn", "2a", 0, 0, 0], ["V", "2d", 0.5, 0, 0.5], ["O", "4e", 0.1749, 0.0206, 0.2599], ["O", "4e", 0.2614, 0.6968, 0.0437], ["O", "4e", 0.3537, 0.2246, 0.0467]], "relaxed_in": "r²SCAN+U (U = 1.7 eV on Mn and 1 eV on V)", "starting_structure": "a calculated one from the Materials Project", "slab": {"atoms": 40, "thickness_A": 11.2, "surface_cell": {"a": 5.59, "b": 7.97, "gamma": 90.0}}}, "ground_state": {"method": "r²SCAN+U", "program": "dft", "energy_above_hull_meV_per_atom": 0, "magnetic_order": "ferromagnetic", "kind_of_order_is_decided_in_this_method": false}, "notes_on_the_results": {"notes": ["Those differ slightly, which adds to the error of any difference between the runs, and can by itself fail a check.", "The slab, or the cell that it's set against, may not have kept the crystal's state of spins and orbitals. So its figures are unreliable, and none is given as a value.", "The remaining notes are on the crystal's structure and ground state.", "The magnetic order is undecided, since the lowest states are too close to rank with confidence.", "The gap depends on the order: in r²SCAN+U and on the same k-points, another state, with opposed spins and no net moment, has a gap that is 0.09 eV wider."], "on_the_method": {"known_error": "None applies, since it gives no value."}}, "run_times": {"this_property": ["The learned potential PET-OMat, first guess at the structure, which DFT may not use (20 atoms): 21 s on 4 vCPUs (Intel Xeon).", "The learned potential PET-OMat, screening and relaxations of candidate slabs, 4 runs (at most 96 atoms): from 70 s (1 face) to 6.2 min (14 faces) on 16 vCPUs, summing to 11 min.", "r²SCAN+U relaxation in a fixed cell, 8 runs (spin-polarised): from 81 s (20 atoms, 144 k-points, 5 steps) to 5.2 min (40 atoms, 16 k-points, cell with vacuum, 9 steps) on 16 vCPUs (AMD EPYC), summing to 23 min.", "r²SCAN+U single point, 11 runs (spin-polarised): from 20 s (20 atoms, 144 k-points) to 3.4 min (60 atoms, 30 k-points, cell with vacuum) on 16 vCPUs (AMD EPYC), summing to 14 min.", "r²SCAN+U single point, with its SCF unconverged (60 atoms, 30 k-points, spin-polarised, cell with vacuum): 44 min on 16 vCPUs (AMD EPYC).", "r²SCAN+U single point, 2 runs (60 atoms, spin-polarised, cell with vacuum): 89 min (100 k-points) and 2.4 h (30 k-points) on 32 vCPUs.", "r²SCAN+U single point with band energies, 3 runs (spin-polarised): from 15 s (20 atoms, 72 k-points, bands at 1 k-point) to 6.3 min (60 atoms, 30 k-points, bands at 38 k-points, cell with vacuum) on 16 vCPUs (AMD EPYC), summing to 11 min.", "r²SCAN+U single point with band energies (20 atoms, 36 k-points, bands at 1 k-point, spin-polarised): 22 s on 4 vCPUs (AMD EPYC).", "HSE06 single point with band energies (20 atoms, 36 k-points, bands at 2 k-points, spin-polarised): 81 s on 16 vCPUs (AMD EPYC).", "HSE06 single point, 2 runs (40 atoms, 9 k-points, spin-polarised, cell with vacuum): 64 min to 2.8 h each on 16 vCPUs (AMD EPYC).", "Together these used 216 vCPU-hours.", "These runs were for 3 cuts of its faces together."]}}